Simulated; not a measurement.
{"formula": "BaAg5", "space_group": "P6/mmm", "property": "electric field gradients and quadrupole couplings", "method": {"name": "r²SCAN", "program": "dft", "known_error": "In our tests on 74 crystals, 83 quadrupole couplings of various elements lay typically 10% from the measured ones, and within 25% four times in five, though small ones can be far off."}, "notes": ["The gradients are for atoms at rest. Vzz is the tensor's principal value of largest size. A coupling is the size of eQVzz/h, for the isotope's tabulated quadrupole moment Q (Stone, IAEA, INDC(NDS)-0833, 2021). A site's number counts its element's sites in the structure's order."], "caution": "Some of these results are doubtful; see the notes after them.", "structure": {"cell": {"a": 5.869, "c": 4.569}, "sites": [["Ba", "1a", 0, 0, 0], ["Ag", "2c", "1/3", "2/3", 0], ["Ag", "3g", 0.5, 0, 0.5]], "relaxed_in": "r²SCAN", "starting_structure": "a measured one from the Crystallography Open Database"}, "values": {"sites": {"Ba": {"Vzz_1e21_V_per_m2": 10.2, "asymmetry": 0.0, "Vzz_axis": "along c", "isotope": "137Ba", "quadrupole_coupling_size_MHz": 58.4, "highest_NQR_line_MHz": 29.2}, "Ag1": {"Vzz_1e21_V_per_m2": -7.83, "asymmetry": 0.0}, "Ag2": {"Vzz_1e21_V_per_m2": 9.87, "asymmetry": 0.55}}}, "ground_state": {"method": "r²SCAN", "program": "dft", "energy_above_hull_meV_per_atom": 0, "magnetic_order": "none"}, "notes_on_the_results": {"notes": ["At Ag1 and Ag2, a coarser mesh of k-points may change the gradient by up to a quarter, or by 0.04 × 10²¹ V/m² where it is small."]}, "run_times": {"this_property": ["r²SCAN single point with electric field gradients (6 atoms, 3,528 k-points): 11 s on 16 vCPUs (Intel Xeon).", "r²SCAN single point with electric field gradients (6 atoms, 1,694 k-points): 9 s on 4 vCPUs (AMD EPYC).", "Together these used 3.5 vCPU-minutes."]}}